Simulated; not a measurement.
{"formula": "Nb12IrAl3", "space_group": "Pmmm", "property": "Mössbauer parameters", "of": {"nucleus": "193Ir"}, "method": {"name": "r²SCAN", "program": "dft", "known_error": "These runs use's own PAW data, which differ from the ground state's."}, "notes": ["Spin–orbit coupling is left out, which can move the gradients at and beside Ir. In our tests it moved some heavy elements' by next to nothing, and Bi's in Bi₂Se₃ by over half."], "values": {"sites": {"Ir": {"isomer_shift_mm_per_s": 1.77, "quadrupole_splitting_mm_per_s": 0.12, "Vzz_1e21_V_per_m2": 0.74, "asymmetry": 0.41, "Vzz_axis": "along c"}}}, "structure": {"cell": {"a": 5.165, "b": 5.166, "c": 10.373}, "sites": [["Nb", "2m", 0, 0.2537, 0], ["Nb", "2n", 0, 0.2456, 0.5], ["Nb", "2s", 0.5, 0, 0.1192], ["Nb", "2s", 0.5, 0, 0.3707], ["Nb", "4x", 0.2523, 0.5, 0.2471], ["Ir", "1f", 0.5, 0.5, 0], ["Al", "1h", 0.5, 0.5, 0.5], ["Al", "2q", 0, 0, 0.252]], "relaxed_in": "r²SCAN", "starting_structure": "a calculated one from the Alexandria database"}, "ground_state": {"method": "r²SCAN", "program": "dft", "energy_above_hull_meV_per_atom": 10, "magnetic_order": "none"}, "notes_on_the_results": {"notes": ["The parameters are for atoms at rest. Velocities are for the γ ray of 73 keV. The splitting has the sign of eQVzz, for the ground level's tabulated quadrupole moment Q of +751 mb (Stone, IAEA, INDC(NDS)-0833, 2021).", "At Ir, a coarser mesh of k-points changes the quadrupole splitting by 0.03 mm/s.", "By Löwdin's projections in the DFT code, Ir's d orbitals hold 7.78 electrons, and dxy + dx²−y² − (dxz + dyz)/2 − dz² is −0.01, with z along the axis of Vzz. These counts move charge from anions to cations, so they compare only between sites with like neighbours, and to about 0.03 electron. A positive imbalance makes Vzz more positive, but uneven p orbitals, which aren't counted, often outweigh it.", "The isomer shift is against Ir metal, from the density at the nucleus by a straight line that is fitted to the measured shifts of 7 sites. So few sites make the known error itself unsure, and five of them are complex ions, which we calculated in salts of our own choice."]}, "run_times": {"this_property": ["r²SCAN single point with electric field gradients (16 atoms, 648 k-points): 3.2 min on 4 vCPUs (Intel Xeon).", "r²SCAN single point with electric field gradients on a coarser k-mesh as a check (16 atoms, 320 k-points): 40 s on 4 vCPUs (Intel Xeon).", "r²SCAN single point (16 atoms, 320 k-points): 19 s on 16 vCPUs (AMD EPYC).", "Together these used 21 vCPU-minutes."]}}